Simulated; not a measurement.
{"formula": "Ti5TaIr6", "space_group": "Immm", "property": "Bader charges", "method": {"name": "r²SCAN, with Bader's analysis of the density", "program": "our DFT code", "known_error": "In our tests on over 100 crystals, our DFT code's and VASP's mean charges of an element differed by 0.01 e in the median, and by about 0.3 e at most, in perchlorates, where our DFT code's match a calculation with all the electrons."}, "notes": ["Sites are numbered by element in the order of the structure's list, and are given only where an element's atoms differ by 0.05 e or more.", "A Bader charge is not an oxidation state: in a salt it's usually smaller, and in an alloy it also counts how the atoms share the space.", "Our own script averages the atoms' charges, and gives any maximum of the density on a bond between two like atoms of a non-metal or metalloid to those atoms.", "Electrons between the atoms, as in an electride, count as an atom's unless the density has a maximum there.", "The values leave out spin–orbit coupling."], "structure": {"cell": {"a": 4.191, "b": 7.008, "c": 12.238}, "sites": [["Ti", "2a", 0, 0, 0], ["Ti", "4i", 0, 0, 0.3533], ["Ti", "4j", 0.5, 0, 0.1843], ["Ta", "2d", 0.5, 0, 0.5], ["Ir", "4h", 0, 0.2835, 0.5], ["Ir", "8l", 0, 0.2293, 0.1676]], "relaxed_in": "r²SCAN", "starting_structure": "a calculated one from the Alexandria database"}, "values": {"mean_charges_e": {"Ti": 1.53, "Ta": 1.09, "Ir": -1.46}, "charges_of_unlike_sites_e": {"Ti1": 1.59, "Ti2": 1.46, "Ti3": 1.58}, "mean_basin_volumes_Å3": {"Ti": 8.8, "Ta": 13.9, "Ir": 20.3}}, "ground_state": {"method": "r²SCAN", "program": "our DFT code", "energy_above_hull_meV_per_atom": 0, "magnetic_order": "none"}, "run_times": {"this_property": ["Our DFT code, r²SCAN single point with Bader charges (12 atoms, 480 k-points): 47 s on 4 vCPUs (AMD EPYC)."]}}